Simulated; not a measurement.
{"molecule": "SnMe2(OH)2", "what": "The cross section and rate for the ionisation of dihydroxodimethyltin by electrons, with its polarisability, in the gas", "formula": "C2H8O2Sn", "ligands": {"Me": "methyl", "OH": "hydroxo"}, "about": "Each species is calculated as one molecule in vacuum, in its lowest form found. Molecules are chosen to fill series, and some have never been made.", "series": ["The ions of MMe2(OH)2, in the gas", "The ions of Sn(OH)2X2, in the gas", "The ions of SnMe2X2, in the gas", "The ions of SnMeₙ(OH)2, in the gas", "The ions of SnMe₄₋ₙ(OH)ₙ, in the gas", "The ions of SnMe2(OH)ₙ, in the gas"], "method": {"structure": "The lowest form found of the neutral, a singlet, from starts that the learned potential OrbMol-v2 proposed. It was relaxed in ωB97X-D3(BJ), in PySCF.", "cross_section": "The binary-encounter-Bethe (BEB) model of Kim and Rudd (Phys. Rev. A 50, 3954), a formula with no fitted constant, on the binding and kinetic energies of Hartree–Fock orbitals from PySCF 2.15.1. Those are in def2-TZVP. The level with the largest share (86%) of the orbital that ωB97X-D3(BJ)'s ion lacks is moved to ωB97M-V's vertical ionisation energy, as is any that lies above that, and the others keep Hartree–Fock's energies, which are often too deep. The rates depend strongly on those levels, so they're rougher than the peak. It's the total over all the ions that a collision gives, but leaves out excitation followed by autoionisation. Orbitals of like energies are listed together. Atoms beyond Ne have that basis uncontracted, and SBKJC core potentials, after Huo and Kim (Chem. Phys. Lett. 319, 576). Ionisation from those cores is left out.", "on_G₀W₀'s_levels": "The same sum, on ωB97X-D3(BJ)'s orbitals in that basis, with their binding energies from PySCF's G₀W₀ (density-fitted, by analytic continuation), and with no level moved. Each estimates a band of the photoelectron spectrum, without spin–orbit coupling, though beyond about 20 eV a real band often breaks up into satellites. Levels that DFT puts deeper than 40 eV only keep DFT's energies, and are marked so. A level's make-up is Löwdin's, in the free atoms' orbitals.", "dipole_and_polarisability": "ωB97M-V without its VV10 term, in PySCF, with all electrons in x2c-TZVPPall and diffuse functions. The polarisability is the electronic part alone, from the dipole in small static fields."}, "checks_against_measurements": ["On 13 measured peak cross sections of main-group molecules (etchants, CO2 and halides of Si, Ga, Ge and Sn), BEB on Hartree–Fock's levels is off by a mean of 1.54 Å² (20.6%), and it misses the limits that were set beforehand (20% in values, 50% in their differences, and 85% of those with the right sign). Its mean signed error is -9.8%, and its largest is 3.71 Å². Its differences between related molecules are 38% off, and 10 of the 11 that are clearly not zero have the right sign. On those 13, BEB on G₀W₀'s levels is off by 22.7%, and misses the limits too. On 7 more (alcohols, oxides of nitrogen and C2H2), which are too few to judge, the two are off by 12.5% and 20.6%, or 16.1% and 19.5% with a rough value for SiMe4.", "The rates, and the cross sections away from the peak, aren't checked.", "On 240 measured photoelectron bands up to 20 eV, of 50 small closed-shell molecules with no metal (matched in order), G₀W₀ is off by a mean of 0.24 eV (1.6%) and at most 1.0 eV, which passes the limit of 3% that was set beforehand. On 58 measured first bands of closed shells, many with heavy atoms, G₀W₀ is off by a mean of 0.15 eV (1.3%) and at most 0.5 eV, which passes the limit of 3% that was set beforehand. Radicals' aren't checked.", "On 16 measured polarisabilities (of hydrides, halides, three metallocenes and OsO4), ωB97M-V is off by a mean of 0.31 Å³ (3.6%), which passes the limit of 6% that was set beforehand, as do its trends. It had no case like this one, so this counts as unchecked."], "vertical_ionisation_energy_eV": {"ωB97M-V": 10.25, "PBE0-D3(BJ)": 9.86, "r²SCAN-D4": 9.53, "B2GP-PLYP-D3(BJ)": 10.23, "CCSD(T)": 10.34}, "Hartree–Fock_orbitals_[binding_eV,kinetic_eV,electrons]": [[11.2, 30.4, 2, "moved to the ionisation energy"], [12.2, 45.9, 2], [12.6, 60.1, 2], [13.5, 50.0, 4], [15.1, 40.1, 2], [15.4, 26.1, 6], [15.4, 33.1, 2], [17.4, 47.8, 2], [18.4, 37.9, 2], [25.6, 32.0, 4], [34.8, 71.5, 4], [305.6, 435.9, 4], [558.6, 794.5, 4]], "BEB_cross_section_Å²": {"12 eV": 0.228, "15 eV": 1.06, "20 eV": 3.79, "30 eV": 7.96, "50 eV": 11.6, "70 eV": 12.5, "100 eV": 12.4, "200 eV": 10.0, "500 eV": 5.96, "1000 eV": 3.63}, "its_peak": {"eV": 79, "Å²": 12.6}, "BEB_rate_coefficient_for_Maxwellian_electrons_m³_per_s": {"kT = 2 eV": {"value": 1.8e-16, "with_the_methods'_highest_and_lowest_ionisation_energies": [1.7e-16, 2.4e-16]}, "kT = 3 eV": {"value": 1.7e-15, "with_the_methods'_highest_and_lowest_ionisation_energies": [1.7e-15, 2e-15]}, "kT = 5 eV": {"value": 1.3e-14, "with_the_methods'_highest_and_lowest_ionisation_energies": [1.3e-14, 1.4e-14]}, "kT = 10 eV": {"value": 7.8e-14, "with_the_methods'_highest_and_lowest_ionisation_energies": [7.7e-14, 8.1e-14]}}, "on_G₀W₀'s_levels": {"G₀W₀_levels_[binding_eV,kinetic_eV,electrons,make-up]": [[10.6, 43.3, 2, "44% C 2p, 43% O 2p"], [11.1, 55.4, 4, "82% O 2p"], [12.1, 46.2, 4, "66% O 2p"], [13.9, 46.4, 2, "49% O 2p, 21% C 2p"], [14.5, 27.3, 6, "57% C 2p, 36% H 1s"], [14.7, 25.3, 2, "58% C 2p, 34% H 1s"], [16.1, 47.5, 2, "65% O 2p"], [17.1, 35.6, 2, "49% O 2p, 21% Sn 5s"], [22.7, 32.7, 4, "52% C 2s, 38% H 1s"], [29.8, 71.7, 4, "74% O 2s"], [279.6, 435.5, 4, "99% C 1s", "DFT's"], [522.1, 793.9, 4, "100% O 1s", "DFT's"]], "BEB_cross_section_Å²": {"12 eV": 0.276, "15 eV": 1.56, "20 eV": 4.77, "30 eV": 9.35, "50 eV": 13.2, "70 eV": 14.1, "100 eV": 13.8, "200 eV": 11.1, "500 eV": 6.57, "1000 eV": 3.99}, "its_peak": {"eV": 76, "Å²": 14.1}, "BEB_rate_coefficient_for_Maxwellian_electrons_m³_per_s": {"kT = 2 eV": 2.3e-16, "kT = 3 eV": 2.2e-15, "kT = 5 eV": 1.6e-14, "kT = 10 eV": 9.2e-14}, "agreement": "Its first level, at 10.57 eV, is 3% above ωB97M-V's vertical ionisation energy. Its peak is 12% above that on Hartree–Fock's levels, and its rate at kT = 3 eV is 30% above theirs."}, "in_ωB97M-V": {"dipole_moment_D": 1.43, "mean_polarisability_Å³": 10.8}, "atoms_in_ωB97X-D3(BJ)_Å": "Sn 0.000 0.000 0.000; C 0.911 -1.284 -1.409; H 1.950 -0.965 -1.570; H 0.376 -1.233 -2.369; H 0.904 -2.322 -1.048; C -2.028 -0.253 0.535; H -2.195 -1.271 0.917; H -2.285 0.464 1.327; H -2.681 -0.083 -0.332; O 0.324 1.796 -0.745; H 0.031 2.512 -0.173; O 0.936 -0.061 1.733; H 1.883 0.101 1.671", "run_times": ["ωB97X-D3(BJ) relaxations of a neutral species, with its vibrations, and its single points in four functionals and with spin–orbit coupling, and its ions at that structure, its Hartree–Fock orbitals and its dipole in small fields, in PySCF (13 atoms): 205 s on 8 vCPUs (AMD EPYC).", "ωB97X-D3(BJ) single points of a neutral and its cation, with the neutral's Hartree–Fock orbitals and G0W0 levels, in PySCF (13 atoms): 73 s on 4 vCPUs (Intel Xeon)."]}